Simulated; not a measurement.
{"series": "AlF3* → AlF2* + F*, on the clean faces of conductors", "what_changes": "the face", "about": "These values are gathered from the members' own records, and the series may have further members that aren't given here. A pair of members is compared in the methods that have both. The methods disagree on it if two put it in opposite orders, each by more than any stated margin, and it's otherwise too close to tell if one is within that margin. Signs are counted likewise. A percentage is null where the mean size is within the margin. Agreement between methods doesn't show that they're right.", "quantities": [{"quantity": "the reaction's energy, in eV", "methods_and_checks": ["Plane-wave PAW DFT. rev-vdW-DF2 made the structures and vibrations, from starts that learned potentials proposed, and r²SCAN+rVV10, optB88-vdW and RPBE are single points on those structures. optB88-vdW is close kin to rev-vdW-DF2, so their agreement shows little, and RPBE has no dispersion, so it binds large fragments too weakly. A star marks what is adsorbed. Each fragment is alone in its cell on a clean face, where a film that grows is crowded and rough. Energies are electronic, with no zero-point energy unless they say so. Against 9 binding energies of H, O and small molecules on Ru, Rh and Ir, derived from measurements, the mean absolute error was 0.33 eV (29% of the mean size) in rev-vdW-DF2, 0.49 (43%) in r²SCAN+rVV10, 0.33 (29%) in optB88-vdW and 0.29 (25%) in RPBE. In rev-vdW-DF2, all of them were too strong. RPBE's error is mostly that of NH₃ and two alkanes, which it binds too weakly or not at all. In rev-vdW-DF2, 7 differences between them of over 0.2 eV (0.61 on average) were 25% off, and 100% had the right sign. So rev-vdW-DF2 missed our pass mark (0.2 eV and 25%, with differences under 50% off and 85% right in sign). Trends between faces are barely tested. No measured case had a halogen, a precursor or a large ligand, or was on Mo or a compound. In all 26 whole reactions that were checked against tabulated enthalpies (of metal halides, carbonyls and RuO₄), all four methods put the way from the gaseous precursor to the film too far uphill, by a mean 1.6 to 1.9 eV a molecule (47% to 57% of the mean size). Their spread doesn't show this error, and how it's shared among the steps is unknown."], "members": [{"member": "Al₃Ta(110)", "rev-vdW-DF2": 0.81, "r²SCAN+rVV10": 0.92, "optB88-vdW": 0.83, "RPBE": 0.76}, {"member": "Al₃Ti(110)", "rev-vdW-DF2": 0.53, "r²SCAN+rVV10": 0.59, "optB88-vdW": 0.55, "RPBE": 0.5}, {"member": "CoAl(110)", "rev-vdW-DF2": 0.54, "r²SCAN+rVV10": 0.49, "optB88-vdW": 0.58, "RPBE": 0.6}, {"member": "D0₂₃-ZrAl₃(110)", "rev-vdW-DF2": 0.29, "r²SCAN+rVV10": 0.36, "optB88-vdW": 0.33, "RPBE": 0.27}, {"member": "Ir(111)", "rev-vdW-DF2": 1.04, "r²SCAN+rVV10": 1.14, "optB88-vdW": 1.08, "RPBE": 0.96}, {"member": "IrAl(110)", "rev-vdW-DF2": 0.69, "r²SCAN+rVV10": 0.79, "optB88-vdW": 0.69, "RPBE": 0.6}, {"member": "Mo(110)", "rev-vdW-DF2": 0.43, "r²SCAN+rVV10": 0.45, "optB88-vdW": 0.46, "RPBE": 0.48}, {"member": "Mo(111)", "rev-vdW-DF2": 0.57, "r²SCAN+rVV10": 0.73, "optB88-vdW": 0.59, "RPBE": 0.44}, {"member": "Mo(321)", "rev-vdW-DF2": -0.17, "r²SCAN+rVV10": -0.19, "optB88-vdW": -0.12, "RPBE": -0.23}, {"member": "NiAl(100)", "rev-vdW-DF2": 0.14, "r²SCAN+rVV10": 0.23, "optB88-vdW": 0.13, "RPBE": -0.01}, {"member": "NiAl(110)", "rev-vdW-DF2": 0.7, "r²SCAN+rVV10": 0.81, "optB88-vdW": 0.72, "RPBE": 0.62}, {"member": "Ni₂Al₃(10-11)", "rev-vdW-DF2": 0.38, "r²SCAN+rVV10": 0.47, "optB88-vdW": 0.41, "RPBE": 0.29}, {"member": "Pt(111)", "rev-vdW-DF2": 1.16, "r²SCAN+rVV10": 1.18, "optB88-vdW": 1.22, "RPBE": 1.11}, {"member": "Rh(100)", "rev-vdW-DF2": 0.74, "r²SCAN+rVV10": 0.71, "optB88-vdW": 0.8, "RPBE": 0.79}, {"member": "Rh(111)", "rev-vdW-DF2": 1.06, "r²SCAN+rVV10": 1.08, "optB88-vdW": 1.11, "RPBE": 1.09}, {"member": "Rh(211)", "rev-vdW-DF2": 0.52, "r²SCAN+rVV10": 0.59, "optB88-vdW": 0.58, "RPBE": 0.42}, {"member": "RhAl(110)", "rev-vdW-DF2": 0.57, "r²SCAN+rVV10": 0.64, "optB88-vdW": 0.59, "RPBE": 0.5}, {"member": "Ru(0001)", "rev-vdW-DF2": 0.88, "r²SCAN+rVV10": 0.94, "optB88-vdW": 0.93, "RPBE": 0.9}, {"member": "RuAl(100)", "rev-vdW-DF2": 0.65, "r²SCAN+rVV10": 1.05, "optB88-vdW": 0.61, "RPBE": 0.63}, {"member": "RuAl(110)", "rev-vdW-DF2": 0.4, "r²SCAN+rVV10": 0.55, "optB88-vdW": 0.43, "RPBE": 0.5}, {"member": "W(110)", "rev-vdW-DF2": 0.48, "r²SCAN+rVV10": 0.51, "optB88-vdW": 0.53, "RPBE": 0.49}, {"member": "γ-TiAl(110)", "rev-vdW-DF2": 0.5, "r²SCAN+rVV10": 0.6, "optB88-vdW": 0.52, "RPBE": 0.53}], "agreement": {"margin": 0.05, "all methods but RPBE": {"on_each_member's_sign": {"agree": 22, "disagree": 0}, "on_each_pair's_order": {"agree": 183, "disagree": 9, "too_close_to_tell": 39}}, "all methods": {"on_each_member's_sign": {"agree": 21, "disagree": 0, "too_close_to_tell": 1}, "on_each_pair's_order": {"agree": 169, "disagree": 22, "too_close_to_tell": 40}}, "r²SCAN+rVV10 against rev-vdW-DF2": {"on_each_member's_sign": {"agree": 22, "disagree": 0}, "on_each_pair's_order": {"agree": 188, "disagree": 4, "too_close_to_tell": 39}, "mean_difference": 0.0786, "mean_absolute_difference_as_percent_of_the_mean_size": 14.6, "mean_absolute_difference_in_changes_between_members_as_percent_of_their_mean_size": 26.1}, "optB88-vdW against rev-vdW-DF2": {"on_each_member's_sign": {"agree": 22, "disagree": 0}, "on_each_pair's_order": {"agree": 199, "disagree": 0, "too_close_to_tell": 32}, "mean_difference": 0.03, "mean_absolute_difference_as_percent_of_the_mean_size": 5.7, "mean_absolute_difference_in_changes_between_members_as_percent_of_their_mean_size": 7.8}, "RPBE against rev-vdW-DF2": {"on_each_member's_sign": {"agree": 21, "disagree": 0, "too_close_to_tell": 1}, "on_each_pair's_order": {"agree": 184, "disagree": 4, "too_close_to_tell": 43}, "mean_difference": -0.0305, "mean_absolute_difference_as_percent_of_the_mean_size": 10.3, "mean_absolute_difference_in_changes_between_members_as_percent_of_their_mean_size": 23.0}}}, {"quantity": "the barrier, as the rise from the reactants to the highest of them, the top and the products, in eV", "methods_and_checks": ["Plane-wave PAW DFT. rev-vdW-DF2 made the structures and vibrations, from starts that learned potentials proposed, and r²SCAN+rVV10, optB88-vdW and RPBE are single points on those structures. optB88-vdW is close kin to rev-vdW-DF2, so their agreement shows little, and RPBE has no dispersion, so it binds large fragments too weakly. A star marks what is adsorbed. Each fragment is alone in its cell on a clean face, where a film that grows is crowded and rough. Energies are electronic, with no zero-point energy unless they say so. Against 15 barriers of small molecules on Ru, Rh, Ir and NiAl, derived from measurements (three are those of functionals that match molecular beams, one of them RPBE), the mean absolute error was 0.41 eV (46% of the mean size) in rev-vdW-DF2, 0.50 (55%) in r²SCAN+rVV10, 0.35 (39%) in optB88-vdW and 0.16 (18%) in RPBE. On average rev-vdW-DF2 put the 7 from the gas 0.56 eV (77%) too low, the 5 splittings on the surface 0.29 eV (31%) too low and the 3 recombinations 0.28 eV (22%) too high. In rev-vdW-DF2, 29 differences between them of over 0.2 eV (0.87 on average) were 58% off, and 86% had the right sign. So rev-vdW-DF2 missed our pass mark (0.2 eV and 25%, with differences under 50% off and 85% right in sign). RPBE met it. Trends between faces are barely tested. No measured case had a halogen, a precursor or a large ligand, or was on Mo or a silicide. In all 26 whole reactions that were checked against tabulated enthalpies (of metal halides, carbonyls and RuO₄), all four methods put the way from the gaseous precursor to the film too far uphill, by a mean 1.6 to 1.9 eV a molecule (47% to 57% of the mean size). Their spread doesn't show this error, and how it's shared among the steps is unknown."], "members": [{"member": "Al₃Ta(110)", "rev-vdW-DF2": 0.81, "r²SCAN+rVV10": 0.92, "optB88-vdW": 0.83, "RPBE": 0.76}, {"member": "Al₃Ti(110)", "rev-vdW-DF2": 0.67, "r²SCAN+rVV10": 0.78, "optB88-vdW": 0.69, "RPBE": 0.63}, {"member": "CoAl(110)", "rev-vdW-DF2": 0.64, "r²SCAN+rVV10": 0.54, "optB88-vdW": 0.67, "RPBE": 0.7}, {"member": "D0₂₃-ZrAl₃(110)", "rev-vdW-DF2": 0.53, "r²SCAN+rVV10": 0.64, "optB88-vdW": 0.55, "RPBE": 0.47}, {"member": "Ir(111)", "rev-vdW-DF2": 1.07, "r²SCAN+rVV10": 1.14, "optB88-vdW": 1.11, "RPBE": 1.06}, {"member": "IrAl(110)", "rev-vdW-DF2": 0.78, "r²SCAN+rVV10": 0.88, "optB88-vdW": 0.78, "RPBE": 0.73}, {"member": "Mo(110)", "rev-vdW-DF2": 0.51, "r²SCAN+rVV10": 0.54, "optB88-vdW": 0.53, "RPBE": 0.56}, {"member": "Mo(111)", "rev-vdW-DF2": 0.88, "r²SCAN+rVV10": 1.03, "optB88-vdW": 0.89, "RPBE": 0.79}, {"member": "Mo(321)", "rev-vdW-DF2": 0.33, "r²SCAN+rVV10": 0.38, "optB88-vdW": 0.36, "RPBE": 0.26}, {"member": "NiAl(100)", "rev-vdW-DF2": 0.46, "r²SCAN+rVV10": 0.59, "optB88-vdW": 0.44, "RPBE": 0.4}, {"member": "NiAl(110)", "note": "In DFT a rough band between a minimum of the reactants and one of the products showed no saddle above both, so the top is the highest minimum on it.", "rev-vdW-DF2": 0.7, "r²SCAN+rVV10": 0.81, "optB88-vdW": 0.72, "RPBE": 0.65}, {"member": "Ni₂Al₃(10-11)", "rev-vdW-DF2": 0.79, "r²SCAN+rVV10": 0.85, "optB88-vdW": 0.81, "RPBE": 0.73}, {"member": "Pt(111)", "rev-vdW-DF2": 1.22, "r²SCAN+rVV10": 1.25, "optB88-vdW": 1.27, "RPBE": 1.2}, {"member": "Rh(100)", "rev-vdW-DF2": 0.88, "r²SCAN+rVV10": 0.87, "optB88-vdW": 0.92, "RPBE": 0.95}, {"member": "Rh(111)", "rev-vdW-DF2": 1.16, "r²SCAN+rVV10": 1.2, "optB88-vdW": 1.19, "RPBE": 1.18}, {"member": "Rh(211)", "rev-vdW-DF2": 0.73, "r²SCAN+rVV10": 0.82, "optB88-vdW": 0.77, "RPBE": 0.67}, {"member": "RhAl(110)", "rev-vdW-DF2": 0.66, "r²SCAN+rVV10": 0.72, "optB88-vdW": 0.67, "RPBE": 0.62}, {"member": "Ru(0001)", "rev-vdW-DF2": 1.0, "r²SCAN+rVV10": 1.06, "optB88-vdW": 1.04, "RPBE": 1.01}, {"member": "RuAl(100)", "rev-vdW-DF2": 1.08, "r²SCAN+rVV10": 1.49, "optB88-vdW": 1.04, "RPBE": 1.15}, {"member": "RuAl(110)", "rev-vdW-DF2": 0.59, "r²SCAN+rVV10": 0.71, "optB88-vdW": 0.6, "RPBE": 0.66}, {"member": "W(110)", "rev-vdW-DF2": 0.58, "r²SCAN+rVV10": 0.6, "optB88-vdW": 0.62, "RPBE": 0.63}, {"member": "γ-TiAl(110)", "rev-vdW-DF2": 0.71, "r²SCAN+rVV10": 0.84, "optB88-vdW": 0.72, "RPBE": 0.68}], "agreement": {"margin": 0.05, "all methods but RPBE": {"on_each_member's_sign": {"agree": 22, "disagree": 0}, "on_each_pair's_order": {"agree": 184, "disagree": 6, "too_close_to_tell": 41}}, "all methods": {"on_each_member's_sign": {"agree": 22, "disagree": 0}, "on_each_pair's_order": {"agree": 170, "disagree": 10, "too_close_to_tell": 51}}, "r²SCAN+rVV10 against rev-vdW-DF2": {"on_each_member's_sign": {"agree": 22, "disagree": 0}, "on_each_pair's_order": {"agree": 189, "disagree": 4, "too_close_to_tell": 38}, "mean_difference": 0.0855, "mean_absolute_difference_as_percent_of_the_mean_size": 12.5, "mean_absolute_difference_in_changes_between_members_as_percent_of_their_mean_size": 32.5}, "optB88-vdW against rev-vdW-DF2": {"on_each_member's_sign": {"agree": 22, "disagree": 0}, "on_each_pair's_order": {"agree": 203, "disagree": 0, "too_close_to_tell": 28}, "mean_difference": 0.02, "mean_absolute_difference_as_percent_of_the_mean_size": 3.3, "mean_absolute_difference_in_changes_between_members_as_percent_of_their_mean_size": 8.3}, "RPBE against rev-vdW-DF2": {"on_each_member's_sign": {"agree": 22, "disagree": 0}, "on_each_pair's_order": {"agree": 186, "disagree": 0, "too_close_to_tell": 45}, "mean_difference": -0.0132, "mean_absolute_difference_as_percent_of_the_mean_size": 6.5, "mean_absolute_difference_in_changes_between_members_as_percent_of_their_mean_size": 22.4}}}]}